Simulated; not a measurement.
{"subject": "Diffusion of one Ru adatom on one layer of pseudomorphic Cu on Rh(111)", "series": ["Adatoms on one layer of pseudomorphic Cu on Rh(111), in which the adatom changes", "Ru adatoms on Rh(111), with a pseudomorphic cap beneath them, in which the cap changes"], "substrate": "The cell has Cu₁₆Rh₄₈ and one adatom, in 10.69 × 10.69 Å at 60°, and is 22.1 Å high. It was cut from the fcc crystal (a = 3.780 Å in PBEsol), with close-packed rows along x, and its lowest 32 atoms are held. The added element's arrangement is a chosen model, begun on the sites that continue the metal's own stacking, and wasn't compared with others, such as mixed, clustered or misfitted ones. The clean slab was relaxed in each semilocal method, also from one random shake, which found nothing lower by over 0.02 eV. No other reconstruction was tried, whatever the real face does.", "method": {"PBEsol": "Plane-wave PAW in the DFT code, with a cutoff of 420 eV (the middle of a smooth one), 3 × 3 k-points centred on Γ, Gaussian smearing of 0.15 eV extrapolated to zero, and a dipole correction. Spin is collinear, with a free moment. Each site and saddle is converged to 0.03 eV/Å on DFT's own forces, and each saddle's DFT curvature along its path is negative or nearly zero, unless a doubt says otherwise. Forces had an SCF tolerance of 1e-6 eV an atom, which is looser than the default. Each energy had the default, and the program's search for lower electronic states. In a magnetic slab that search keeps the order of the slab's moments.", "r²SCAN+rVV10": "Converged in the same way at its own lattice constant (+0.2%), with a cutoff of 450 eV. Its points began at PBEsol's, and it had no search of its own for other sites or paths.", "RPBE": "Converged in the same way at its own lattice constant (+1.9%), with a cutoff of 420 eV. Its points began at PBEsol's, and it had no search of its own for other sites or paths.", "search": "The learned potential PET-MAD-S v1.6.0, corrected to this case's 22 PBEsol points, proposed the structures. From 6 unlike places it found 2 sites and traced 2 paths between sites, and 1 exchange with one surface atom, of which DFT followed the lowest if it came within about 0.6 eV of the hops. Every energy here is DFT's, but which sites a saddle joins, and the stability of each point in other directions, rest on that corrected potential.", "left_out": "The energies have no zero-point or thermal part, and no spin–orbit coupling. The cell is neutral, and the surface has no defects but those named."}, "known_errors": ["No measurement on a strained, capped, alloyed or partly covered metal was compared. Against 87 measured barriers on flat faces, mostly of metals, r²SCAN+rVV10's median error is 26% (0.08 eV), more often too high than too low, which misses our mark of 20%. Between cases that share an adatom or a substrate and differ by over 0.1 eV, it has the right order in 169 of 186 pairs, with a mean error of 47% of the mean difference. The measurements have errors too, and those of different laboratories sometimes differ severalfold. On the 67 that all three have, the median errors are 25% in r²SCAN+rVV10, 26% in PBEsol and 19% in RPBE.", "Against 26 measured adsorption energies of metal atoms, nearly all on metals, r²SCAN+rVV10's median error is 26% (0.53 eV; always guessing the measured median gives 15%), and it binds too strongly in 21. That misses our mark of 10%.", "A harder search from other starts, begun on another potential, was made for 24 random cases of this sort. It changed none of 31 barriers by over 0.03 eV, and 2 more had a value in only one of the searches. Rearranged structures are only met by chance, and it met one over 0.1 eV below the usual search's lowest in 1 of those cases. In one its lowest site was 1.6 eV (20%) higher.", "In 15 random cases on flat metals, two more layers with a finer k-mesh and more vacuum changed barriers by a mean of 0.01 eV (2% of their mean size) and at most 0.03 eV, and adsorption energies by a mean of 0.04 eV (1% or less of their mean size) and at most 0.14 eV. In 1 case the larger cell gave no barrier. In one more the two cells' lowest sites were unlike structures, 2.8 eV apart.", "In 11 random cases on flat metals, a wider cell changed barriers by a mean of 0.01 eV (3% of their mean size) and at most 0.07 eV, and adsorption energies by a mean of 0.04 eV (1% of their mean size) and at most 0.11 eV. In one more the two cells' lowest sites were unlike structures, 1.1 eV apart."], "meanings": "An adsorption energy is from the clean slab and the free atom, and is negative where the atom binds. A barrier for hopping is the highest saddle on the lowest route that was found from the adatom's lowest site to a copy of it, less that site's energy. A structure counts as rearranged, and not as a site, if an atom of the slab has left its place, or if the adatom lies over 2 Å below where it would touch the slab from above (by covalent radii). In an exchange the adatom takes a surface atom's place, and that atom becomes the adatom. Its barrier also counts from the lowest site.", "doubts": ["Some of these results are doubtful; see the notes after them."], "energies_eV": {"barrier for hopping, in the easiest direction": {"PBEsol": 0.58, "r²SCAN+rVV10": 0.191, "RPBE": 0.114}, "barrier for exchange with a surface atom": {"PBEsol": 0.122, "r²SCAN+rVV10": 0.148, "RPBE": 0.029}, "adsorption energy": {"PBEsol": -4.855, "r²SCAN+rVV10": -3.961, "RPBE": -3.116}, "energy after an exchange, from the adatom's lowest site": {"PBEsol": -1.149}, "adsorption energy in the rearranged structure": {"PBEsol": -6.027}}, "agreement_between_methods": ["The barrier for hopping spans 0.466 eV among these 3 methods, or 158% of their mean size.", "The adsorption energy spans 1.739 eV among these 3 methods, or 44% of their mean size.", "Of the easiest hop and exchange, exchange is lower in PBEsol, r²SCAN+rVV10 and RPBE.", "They agree on the sign of each energy that more than one of them gives."], "routes_in_PBEsol": {"barrier for hopping, in the easiest direction": "Routes of this height span the whole plane. On the corrected potential one of them has 2 moves, of 2.1 and 2.1 Å, and advances by (-1.3, 2.3) Å.", "barrier for exchange with a surface atom": "On the corrected potential the Cu atom that is pushed out ends 2.7 Å from where the adatom was."}, "sites_and_saddles_in_PBEsol": {"lowest site": {"nearest_neighbours_A": "3 Cu at 2.28, 1 Rh at 2.29", "height_over_the_clean_slab's_outermost_atom_A": 0.11, "most_displaced_atom_of_the_slab": "Cu, by 0.75 Å", "adatom's_Bader_charge_e": 0.01, "adatom's_Hirshfeld_moment_muB": 0.0, "change_in_the_work_function_eV": 0.1, "atoms_around_the_adatom_A": "Ru 0.00 0.00 0.00; Cu -1.97 1.14 0.04; Cu 1.97 1.14 0.04; Cu 0.00 -2.28 0.04; Rh 0.00 0.00 -2.29; Cu 2.52 -1.46 -0.07; Cu 0.00 2.91 -0.07; Cu -2.52 -1.46 -0.07; Rh 2.67 0.00 -2.19; Rh 1.33 2.32 -2.19; Rh 1.34 -2.31 -2.19; Rh -1.34 2.32 -2.19; Rh -1.34 -2.31 -2.19; Rh -2.68 0.00 -2.19"}, "saddle of the hop": {"energy_over_the_lowest_site_eV": 0.58, "place": "a bridge", "nearest_neighbours_A": "2 Cu at 2.32, 1 Cu at 2.62, 1 Cu at 2.63", "height_over_the_clean_slab's_outermost_atom_A": 1.61, "most_displaced_atom_of_the_slab": "Cu, by 0.30 Å", "adatom's_Bader_charge_e": -0.02, "adatom's_Hirshfeld_moment_muB": 2.14, "cell's_moment_muB": 2.63, "change_in_the_work_function_eV": -0.29, "adatom's_rough_share_of_the_motion_along_the_path": 0.78, "atoms_around_the_adatom_A": "Ru 0.00 0.00 0.00; Cu -0.79 -1.43 -1.65; Cu 0.84 1.40 -1.65; Cu -1.86 1.07 -1.51; Cu 1.86 -1.07 -1.52; Rh -0.65 0.37 -3.67; Cu -3.35 -1.18 -1.60; Cu -0.66 3.49 -1.60; Cu 0.69 -3.51 -1.60; Cu 3.38 1.15 -1.60"}, "saddle of the exchange": {"energy_over_the_lowest_site_eV": 0.122, "nearest_neighbours_A": "1 Rh at 2.28, 1 Cu at 2.29, 2 Cu at 2.32", "height_over_the_clean_slab's_outermost_atom_A": 0.07, "most_displaced_atom_of_the_slab": "Cu, by 1.17 Å, with its neighbours 2 Cu at 2.27, 1 Ru at 2.29 Å", "adatom's_Bader_charge_e": 0.0, "adatom's_Hirshfeld_moment_muB": 0.0, "change_in_the_work_function_eV": 0.09, "adatom's_rough_share_of_the_motion_along_the_path": 0.2, "atoms_around_the_adatom_A": "Ru 0.00 0.00 0.00; Rh 0.00 0.24 -2.27; Cu 0.00 -2.17 0.71; Cu -1.88 1.35 0.09; Cu 1.88 1.35 0.09; Cu 2.49 -1.23 0.00; Cu -2.49 -1.23 0.00; Cu 0.00 3.20 -0.04; Rh 1.32 -2.07 -2.12; Rh -1.32 -2.07 -2.12; Rh 2.67 0.24 -2.13; Rh -2.67 0.24 -2.13; Rh 1.34 2.56 -2.14; Rh -1.34 2.56 -2.14; Cu 1.49 -3.70 -0.07; Cu -1.49 -3.70 -0.07"}, "end of the exchange": {"energy_over_the_lowest_site_eV": -1.149, "nearest_neighbours_A": "1 Cu at 2.42, 3 Rh at 2.58, 2 Cu at 2.64, 2 Cu at 2.65, 2 Cu at 2.74", "height_over_the_clean_slab's_outermost_atom_A": 0.0, "most_displaced_atom_of_the_slab": "Cu, by 2.41 Å, with its neighbours 2 Cu at 2.38, 1 Ru at 2.42 Å", "place": "in the place of the atom that it pushed out", "adatom's_Bader_charge_e": -0.04, "adatom's_Hirshfeld_moment_muB": 0.0, "change_in_the_work_function_eV": -0.21, "atoms_around_the_adatom_A": "Ru 0.00 0.00 0.00; Cu 1.40 -0.81 1.80; Rh 1.34 -0.77 -2.06; Rh -1.31 -0.78 -2.08; Rh 0.02 1.53 -2.08; Cu -1.30 2.29 0.02; Cu -2.64 -0.02 0.02; Cu -1.31 -2.30 0.03; Cu 1.34 2.29 0.03; Cu 1.35 -2.38 0.02; Cu 2.74 0.02 0.02; Rh -2.66 1.53 -2.08; Rh 0.02 -3.10 -2.08; Rh 2.69 1.53 -2.08"}, "other site 1": {"energy_over_the_lowest_site_eV": 0.52, "place": "an fcc hollow (above no atom of the second layer)", "nearest_neighbours_A": "3 Cu at 2.36", "height_over_the_clean_slab's_outermost_atom_A": 1.6, "most_displaced_atom_of_the_slab": "Cu, by 0.20 Å", "adatom's_Bader_charge_e": 0.0, "adatom's_Hirshfeld_moment_muB": 2.13, "cell's_moment_muB": 2.41, "change_in_the_work_function_eV": -0.28, "atoms_around_the_adatom_A": "Ru 0.00 0.00 0.00; Cu -1.50 -0.87 -1.59; Cu 0.00 1.74 -1.59; Cu 1.51 -0.87 -1.59; Cu -2.61 1.51 -1.56; Cu 0.00 -3.02 -1.56; Cu 2.62 1.51 -1.56; Rh -1.32 0.77 -3.67; Rh 0.00 -1.53 -3.67; Rh 1.33 0.77 -3.67"}, "rearranged structure": {"energy_over_the_lowest_site_eV": -1.172, "nearest_neighbours_A": "1 Cu at 2.42, 3 Rh at 2.58, 2 Cu at 2.64, 2 Cu at 2.65, 2 Cu at 2.74", "height_over_the_clean_slab's_outermost_atom_A": 0.01, "most_displaced_atom_of_the_slab": "Cu, by 2.42 Å, with its neighbours 2 Cu at 2.37, 1 Ru at 2.42 Å", "adatom's_Bader_charge_e": -0.04, "adatom's_Hirshfeld_moment_muB": 0.0, "change_in_the_work_function_eV": -0.2, "atoms_around_the_adatom_A": "Ru 0.00 0.00 0.00; Cu 1.42 0.82 1.78; Rh 1.34 -0.76 -2.07; Rh 0.01 1.54 -2.07; Rh -1.32 -0.76 -2.08; Cu -2.64 0.00 0.01; Cu -1.32 -2.28 0.01; Cu 1.35 -2.29 0.03; Cu -1.31 2.31 0.03; Cu 2.74 -0.04 0.02; Cu 1.33 2.39 0.02; Rh -2.66 1.55 -2.07; Rh 0.01 -3.08 -2.07; Rh 2.68 1.55 -2.09"}}, "clean_surface": {"work_function_eV": {"PBEsol": 4.86, "r²SCAN+rVV10": 4.84, "RPBE": 4.52}, "top_layer's_d_band_centre_from_the_Fermi_level_eV": {"PBEsol": {"Cu": -2.11}}, "largest_Hirshfeld_moment_of_an_atom_muB": {"PBEsol": 0.0, "r²SCAN+rVV10": 0.43, "RPBE": 0.0}}, "free_atom": {"moment_muB": {"PBEsol": 4.0, "r²SCAN+rVV10": 4.0, "RPBE": 4.0}}, "notes_on_the_results": {"doubts": ["The search met a structure in which the atom has gone beneath the surface, or displaced or reacted with its atoms, and which is 1.17 eV lower in PBEsol. So any barriers are those of a metastable adatom, and the barrier to that structure, which wasn't calculated, may be lower.", "In PBEsol a path between sites that is lower than the hop leads down into a rearranged structure, on the corrected potential. It wasn't counted as a hop, so the atom may well sink or react before it hops, and no rates are given.", "At the lowest site the atom lies at least partly within the top layer, so it is no ordinary adatom, and a hop's barrier includes its climb out.", "The methods give the adatom unlike spins at its lowest site, with 0.0 μB in PBEsol, 1.0 μB in r²SCAN+rVV10 and 0.0 μB in RPBE.", "The clean slab is magnetic in r²SCAN+rVV10 (up to 0.43 μB on an atom), but not in PBEsol and RPBE. That magnetism may be an error of the functional, which its values then carry."]}, "run_times": ["r²SCAN+rVV10 relaxation of a bulk metal in the DFT code (1 atoms): 9 s on 8 vCPUs (AMD EPYC).", "r²SCAN+rVV10 relaxation of a clean slab (64 atoms): 2,117 s on 16 vCPUs (AMD EPYC).", "PBEsol relaxation of a bulk metal in the DFT code (1 atoms): 8 s on 8 vCPUs (AMD EPYC).", "PBEsol relaxation of a clean slab, 2 runs (64 atoms): 43 to 260 s each on 16 vCPUs (AMD EPYC).", "search for sites and paths on the learned potential PET-MAD-S v1.6.0 (65 atoms): 250 s on 8 vCPUs (AMD EPYC).", "PBEsol single points that steer the search in the DFT code, 6 runs (65 atoms): 60 to 374 s each on 16 vCPUs (AMD EPYC, AMD EPYC 9755).", "search for sites and paths on the learned potential PET-MAD-S v1.6.0, corrected to the DFT points so far, 3 runs (65 atoms): 195 to 691 s each on 8 vCPUs (AMD EPYC, Intel Xeon).", "PBEsol points that settle a minimum, and its search for lower states, in the DFT code, 4 runs (65 atoms): 245 to 682 s each on 16 vCPUs (AMD EPYC, AMD EPYC 9755, Intel Xeon).", "PBEsol points that settle a saddle, and its search for lower states, in the DFT code, 2 runs (65 atoms): 524 to 640 s each on 16 vCPUs (Intel Xeon).", "PBEsol single point of a clean slab, with the search for lower states, in the DFT code (64 atoms): 245 s on 16 vCPUs (AMD EPYC).", "PBEsol states of a free atom in the DFT code (1 atoms): 14 s on 8 vCPUs (AMD EPYC).", "PBEsol single points for the adatom's vibrations in the DFT code, 2 runs (65 atoms): 297 to 398 s each on 16 vCPUs (Intel Xeon).", "r²SCAN+rVV10 single point of a clean slab, with the search for lower states, in the DFT code (64 atoms): 456 s on 16 vCPUs (AMD EPYC).", "r²SCAN+rVV10 states of a free atom in the DFT code (1 atoms): 40 s on 8 vCPUs (AMD EPYC).", "r²SCAN+rVV10 points that settle a minimum, and its search for lower states, in the DFT code (65 atoms): 1,803 s on 16 vCPUs (AMD EPYC 9755).", "r²SCAN+rVV10 points that settle a saddle, and its search for lower states, in the DFT code, 2 runs (65 atoms): 1,036 to 1,106 s each on 16 vCPUs (AMD EPYC).", "RPBE relaxation of a bulk metal in the DFT code (1 atoms): 8 s on 8 vCPUs (AMD EPYC).", "RPBE relaxation of a clean slab, 2 runs (64 atoms): 54 to 411 s each on 16 vCPUs (AMD EPYC).", "RPBE single point of a clean slab, with the search for lower states, in the DFT code (64 atoms): 342 s on 16 vCPUs (AMD EPYC).", "RPBE states of a free atom in the DFT code (1 atoms): 16 s on 8 vCPUs (AMD EPYC).", "RPBE points that settle a minimum, and its search for lower states, in the DFT code (65 atoms): 929 s on 16 vCPUs (Intel Xeon).", "RPBE points that settle a saddle, and its search for lower states, in the DFT code, 2 runs (65 atoms): 681 to 1,010 s each on 16 vCPUs (AMD EPYC 9755, Intel Xeon)."]}